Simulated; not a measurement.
{"formula": "K2NbO2F3", "space_group": "Pnma", "property": "effective masses", "method": {"name": "r²SCAN without spin–orbit coupling or phonons, as the bare bands' conductivity masses, averaged over each edge's carriers at 300 K", "program": "The DFT code and BoltzTraP2 26.3.1", "known_error": "We have no test on bands as narrow as its holes', whose masses depend strongly on the functional, and whose real carriers often hop as small polarons, while in our tests the electrons' masses of 12 semiconductors were 8% off HSE06's."}, "notes": ["A carrier's mass is the harmonic mean over directions.", "The distance to the next band is the least at one k-point, among the states within 0.1 eV of the edge.", "Values are capped at 50 mₑ. A heavier mass is only rough, and the interpolation's noise can make it far too light.", "Coordinates of k are in the reciprocal axes of the conventional cell.", "The remaining notes are on the crystal's structure and ground state.", "In a wide-gap oxide of Ti, V, Nb, Ta, Mo or W, the gap in r²SCAN is typically 0 to 15% below the measured edge of absorption, by our tests."], "structure": {"cell": {"a": 7.607, "b": 5.682, "c": 11.902}, "sites": [["K", "4c", 0.016, 0.25, 0.24], ["K", "4c", 0.1444, 0.25, 0.5824], ["Nb", "4c", 0.1398, 0.25, 0.9347], ["O", "4a", 0, 0, 0], ["O", "4c", 0.0473, 0.25, 0.7986], ["F", "4c", 0.2812, 0.25, 0.0947], ["F", "8d", 0.1712, 0.5127, 0.3988]], "relaxed_in": "r²SCAN", "starting_structure": "a measured one from the Crystallography Open Database"}, "values": {"electron_mass_mₑ": 1.5, "electron_masses_by_direction_mₑ": {"along b": 0.5, "along a": "over 50", "along c": "over 50"}, "electron_density_of_states_mass_mₑ": 8.0, "effective_density_of_conduction_states_at_300_K_per_cm3": 5.6e+20, "conduction_bottom_at": "zone-boundary point k = (0.5, 0, 0)", "distance_to_the_next_conduction_band_eV": 0.0, "hole_mass_mₑ": 12, "hole_masses_by_direction_mₑ": {"along b": 4.1, "along c": "over 50", "along a": "over 50"}, "hole_density_of_states_mass_mₑ": 15, "effective_density_of_valence_states_at_300_K_per_cm3": 1.5e+21, "valence_top_at": "Γ", "distance_to_the_next_valence_band_eV": 0.0}, "ground_state": {"method": "r²SCAN", "program": "dft", "energy_above_hull_meV_per_atom": 0, "magnetic_order": "none"}, "notes_on_the_results": {"notes": ["The conduction band comes within 0.02 eV of its bottom at the zone-boundary point k = (0.5, 0, 0.5) too.", "Electrons, whose edge lies at the zone-boundary point k = (0.5, 0, 0): 0.50 mₑ along b, 160 along a and 1900 along c, with a harmonic mean of 1.50. Their band comes within 0.02 eV of that edge at the zone-boundary point k = (0.5, 0, 0.5), where the gap counts as direct. Their density-of-states mass, with all bands and valleys, is 7.95 mₑ. Two bands meet at the edge, to within 5 meV.", "The valence band comes within 0.02 eV of its top at the zone-boundary point k = (0.5, 0, 0.5) too.", "Holes, whose edge lies at Γ: 4.12 mₑ along b, 220 along c and 390 along a, with a harmonic mean of 12.0. Their band comes within 0.02 eV of that edge at the zone-boundary point k = (0.5, 0, 0.5), where the gap counts as direct. Their density-of-states mass, with all bands and valleys, is 15.0 mₑ. At the edge's own wavevector, the next band lies 0.01 eV lower. Among the states within 0.1 eV of the edge, that vertical distance falls to zero.", "The remaining notes are on the crystal's structure and ground state.", "The crystal's relaxation began in space group Pna2_1 with 32 atoms in the primitive cell, and ended within 0.03 Å of the higher symmetry of space group Pnma."]}, "run_times": {"this_property": ["r²SCAN single point with band energies, 5 runs (32 atoms, 16 k-points): from 17 s (bands at 28 k-points) to 2.6 min (bands at 320 k-points) on 16 vCPUs (AMD EPYC), summing to 7.2 min.", "r²SCAN single point with band energies (32 atoms, 16 k-points, bands at 1 k-point): 15 s on 4 vCPUs (AMD EPYC).", "BoltzTraP2, band interpolation and Boltzmann transport (32 atoms, 8 bands, 359 irreducible k-points): 3 s on 4 vCPUs (AMD EPYC).", "Together these used 1.9 vCPU-hours."]}}